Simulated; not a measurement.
{"step": "HCl* → Cl* + H*", "face": "Ti₅Si₃(0001)", "about": "Part of a network of reactions for the thermal atomic layer deposition of Ti5Si3 on itself. The slab was cut from the crystal at rev-vdW-DF2's lattice (a = 7.444, c = 5.105 Å), and is 7.7 Å thick, with its lowest 53% of atoms held and Si and Ti outermost. In rev-vdW-DF2 it had the lowest surface energy of 13 endings of 3 low-index faces that aren't polar, each in its smallest cell, at chemical potentials midway between those of the film's equilibria with its two neighbouring solids. It's a magnet in rev-vdW-DF2, with up to 0.3 μB on an atom, and the learned potentials that proposed its structures take no spin. In rev-vdW-DF2's tests of this slab with Cl, CO and an adatom, a finer k-mesh than the energies' moved an energy of adsorption by up to 0.005 eV (0.2%), and more held layers by 0.08 eV (3.8%), where the percentages are of those energies' mean size. The moments lie in the slab's held underside, and the calculated crystal has none. They vary by a few μB a cell with the method and the k-mesh, at little cost in energy. r²SCAN+rVV10 would make the clean slab a stronger magnet, and 10 meV an atom lower than without spin, but that state isn't used.", "method": "Plane-wave PAW DFT in our DFT code. rev-vdW-DF2 made the structures and vibrations, from starts that learned potentials proposed, and r²SCAN+rVV10, optB88-vdW and RPBE are single points on those structures. optB88-vdW is close kin to rev-vdW-DF2, so their agreement shows little, and RPBE has no dispersion, so it binds large fragments too weakly. A star marks what is adsorbed. Each fragment is alone in its cell on a clean face, where a film that grows is crowded and rough. Energies are electronic, with no zero-point energy unless they say so. The slab is Ti54Si36, with its lowest 48 atoms held, in a cell of 1.44 nm² by 25 Å, with a dipole correction. Its k-mesh is 2×2 shifted for structures and 3×3 shifted for energies, which are extrapolated from a Gaussian smearing of 0.2 eV. Each energy had a search for lower electronic states. rev-vdW-DF2's also tested for a magnet, and the other methods have spin only where it found one. Wavenumbers are with the slab held still, so by the reduced mass the stretch of a bond to one of its atoms is too low, by up to about half where that atom is much the lighter. Reactants and products are each at their lowest found, and apart, from runs that aren't among those timed here. Free molecules and solids were relaxed in rev-vdW-DF2 too, in cells and meshes of their own, and each method has one cutoff for them and the slab. Atoms count as bonded within 1.22 times the sum of their covalent radii plus 0.1 Å, and hollows of different stacking aren't told apart.", "search": "The learned potential PET-MAD began 18 scans and 40 guesses with the bonds half made, and refined the lowest, which it also tried at 24 other places. Another learned potential climbed from 32 copies of the lowest tops. DFT tried 3 of the lowest paths, and a lower one may exist. Moves between sites and conformers are taken to be faster than the step. One calculator jumped between all these structures, which is the likely cause of any warning on its trajectory's energy.", "known_errors": ["Against 15 barriers of small molecules on Ru, Rh, Ir and NiAl, derived from measurements (three are those of functionals that match molecular beams, one of them RPBE), the mean absolute error was 0.41 eV (46% of the mean size) in rev-vdW-DF2, 0.50 (55%) in r²SCAN+rVV10, 0.35 (39%) in optB88-vdW and 0.16 (18%) in RPBE. On average rev-vdW-DF2 put the 7 from the gas 0.56 eV (77%) too low, the 5 splittings on the surface 0.29 eV (31%) too low and the 3 recombinations 0.28 eV (22%) too high. In rev-vdW-DF2, 29 differences between them of over 0.2 eV (0.87 on average) were 58% off, and 86% had the right sign. So rev-vdW-DF2 missed our pass mark (0.2 eV and 25%, with differences under 50% off and 85% right in sign). RPBE met it. Trends between faces are barely tested. No measured case had a halogen, a precursor or a large ligand, or was on Mo or a silicide.", "A random 162 steps were searched again on PET-MAD alone, about three times as hard and from another seed. In rev-vdW-DF2 its top was over 0.1 eV lower (about 14% of a typical barrier) in 24, and that much higher in 11. Only 10 of the lower ones were converged saddles that lead to the products, and those were at most 0.5 eV lower.", "As a test of the program alone, VASP made r²SCAN+rVV10 single points on the same structures for 1099 steps of smaller fragments without spin. Its barriers differed from our DFT code's by a mean 0.004 eV (0.6% of their mean size), and by at most 0.03."], "outcome": "The top is a saddle that was converged on DFT's forces, with a negative curvature along its mode. DFT relaxations from its two sides gave the structures before and after it. Those could stop at 0.05 eV/Å, so either may be a shelf and no true minimum. The saddle's mode hardly changes the reacting Cl–H distance, so it's mainly another motion, such as a turn, a slide or an approach to the slab.", "top_above_the_reactants_eV": {"rev-vdW-DF2": 0.01, "r²SCAN+rVV10": 0.01, "optB88-vdW": 0.01, "RPBE": 0.01, "range": "0.00 eV, of values near zero (0.00 eV without RPBE)"}, "top_above_the_free_molecule_eV": {"rev-vdW-DF2": -0.47, "r²SCAN+rVV10": -0.52, "optB88-vdW": -0.48, "RPBE": -0.08, "range": "0.44 eV, 114% of their mean size (0.05 eV without RPBE)", "signs": "agree"}, "reaction_energy_eV": {"rev-vdW-DF2": -3.69, "r²SCAN+rVV10": -3.88, "optB88-vdW": -3.68, "RPBE": -3.33, "range": "0.55 eV, 15% of their mean size (0.20 eV without RPBE)", "signs": "agree"}, "rates": {"about": "By transition-state theory, at kT/h over the highest in free energy of the top and the two sides, with no tunnelling, diffusion or count of equivalent paths. Where two fragments meet, a constant is per site, and is to be multiplied by both coverages. The adsorbate's atoms vibrate harmonically on a rigid slab, with imaginary modes and those under 50 cm⁻¹ raised to that, which understates the entropy of what is loosely bound.", "°C": [200, 300, 400], "forward": {"rev-vdW-DF2_zero_point_change_to_the_top_eV": -0.02, "rev-vdW-DF2_prefactor_over_the_top_at_300_°C_per_s": "4.3e+12", "log10_rate_constant_per_s": {"rev-vdW-DF2": [12.8, 12.8, 12.8], "r²SCAN+rVV10": [12.8, 12.8, 12.8], "optB88-vdW": [12.7, 12.7, 12.7], "RPBE": [12.8, 12.8, 12.8], "range": [0.1, 0.1, 0.1], "range_without_RPBE": [0.1, 0.1, 0.1]}}, "backward": {"rev-vdW-DF2_zero_point_change_to_the_top_eV": -0.03, "rev-vdW-DF2_prefactor_over_the_top_at_300_°C_per_s": "1.8e+14", "log10_rate_constant_per_s": {"rev-vdW-DF2": [-25.0, -18.0, -13.1], "r²SCAN+rVV10": [-27.0, -19.7, -14.6], "optB88-vdW": [-24.8, -17.9, -13.0], "RPBE": [-21.2, -14.9, -10.5], "range": [5.8, 4.8, 4.1], "range_without_RPBE": [2.2, 1.8, 1.6]}}, "from_the_gas": {"about": "Of an ideal gas that is trapped at every collision, and then either leaves or takes this step, on 15 sites a nm².", "collisions_per_site_and_s_at_10_Pa": [13000.0, 12000.0, 11000.0], "log10_chance_per_collision": {"rev-vdW-DF2": [0.0, 0.0, 0.0], "r²SCAN+rVV10": [0.0, 0.0, 0.0], "optB88-vdW": [0.0, 0.0, 0.0], "RPBE": [-1.2, -1.2, -1.2], "range": [1.2, 1.2, 1.2], "range_without_RPBE": [0.0, 0.0, 0.0]}}}, "in_rev-vdW-DF2": {"apart": {"HCl*": "Cl to 1 Ti", "Cl*": "Cl to 3 Ti", "H*": "H to 3 Ti"}, "along_the_path": {"before": {"eV_against_the_top_on_the_structures_mesh": -0.01, "parting_Cl1–H2_Å": 1.3, "bonded": "Cl to 1 Ti"}, "top": {"eV_against_the_top_on_the_structures_mesh": 0.0, "parting_Cl1–H2_Å": 1.31, "bonded": "Cl to 1 Ti"}, "after": {"eV_against_the_top_on_the_structures_mesh": -2.31, "parting_Cl1–H2_Å": 2.59, "bonded": "Cl to 3 Ti; H to 1 Si and 1 Ti"}}, "at_the_top": {"bonds_to_the_slab_Å": {"Cl1–Ti(s)": [2.66]}, "own_bonds_Å": {"Cl1–H2": 1.31}, "bader_charge_e": -0.03, "bader_charges_e": {"Cl1": -0.33, "H2": 0.3}, "work_function_eV": {"clean": 4.54, "with_it": 4.29}, "d_band_centre_of_the_bonded_atoms_when_clean_eV": 0.95, "moment_of_the_cell_μB": {"clean": 2.07, "with_it": 1.9}, "largest_move_of_a_slab_atom_Å": 0.13, "wavenumbers_cm-1": "162i 50 84 131 239 2616", "structure_Å": "Cl1 0.00 0.00 2.58; H2 0.75 -1.07 2.48; Ti(s) -0.16 -0.04 -0.08"}}, "notes": ["No barrier was sought between the gas and its adsorbed state."], "doubts": ["Some of these results are doubtful; see the notes after them."], "notes_on_the_results": {"doubts": ["HCl* has no spin in r²SCAN+rVV10, which would make the slab a stronger magnet. Its energy includes rev-vdW-DF2's change with spin less the clean slab's, of -0.01 eV.", "HCl* had the program's warning on its electronic state: unconfirmed state.", "Cl* has no spin in r²SCAN+rVV10, which would make the slab a stronger magnet. Its energy includes rev-vdW-DF2's change with spin less the clean slab's, of -0.03 eV.", "Cl* had the program's warning on its electronic state: unconfirmed state.", "H* has no spin in r²SCAN+rVV10, which would make the slab a stronger magnet. Its energy includes rev-vdW-DF2's change with spin less the clean slab's, of -0.03 eV.", "H* had the program's warning on its electronic state: changed order, unconfirmed state.", "The top has no spin in r²SCAN+rVV10, which would make the slab a stronger magnet. Its energy includes rev-vdW-DF2's change with spin less the clean slab's, of -0.02 eV.", "The top had the program's warning on its electronic state: unconfirmed state."]}, "run_times": ["a search for a fragment's poses with the learned potential PET-MAD (92 atoms): 271 s on 16 vCPUs (AMD EPYC).", "a search for a step's saddles with the learned potential PET-MAD (92 atoms): 1,957 s on 16 vCPUs (Intel Xeon).", "rev-vdW-DF2 search for a saddle and its ends in our DFT code, with the learned potential PET-MAD choosing the steps, 2 runs (92 atoms): 2,820 to 4,095 s each on 16 vCPUs (AMD EPYC, Intel Xeon).", "rev-vdW-DF2 relaxation of a slab in our DFT code (90 atoms): 360 s on 16 vCPUs (AMD EPYC).", "rev-vdW-DF2 single point on a slab in our DFT code, with a search for lower electronic states, 5 runs (90 to 92 atoms): 38 to 9,352 s each on 16 vCPUs (AMD EPYC, Intel Xeon).", "r²SCAN+rVV10 single point on a slab in our DFT code, with a search for lower electronic states, 2 runs (90 to 92 atoms): 203 to 334 s each on 16 vCPUs (AMD EPYC, Intel Xeon).", "optB88-vdW single point on a slab in our DFT code, with a search for lower electronic states, 2 runs (90 to 92 atoms): 889 to 2,848 s each on 16 vCPUs (AMD EPYC).", "RPBE single point on a slab in our DFT code, with a search for lower electronic states, 2 runs (90 to 92 atoms): 1,175 to 2,587 s each on 16 vCPUs (AMD EPYC, Intel Xeon).", "searches for saddles and their ends with a learned potential, and not DFT (92 atoms): 27 s on one shared H100.", "rev-vdW-DF2 force constants of an adsorbate by finite differences in our DFT code (92 atoms): 517 s on 16 vCPUs (AMD EPYC)."]}